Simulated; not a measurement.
{"formula": "FeCoP6", "space_group": "C2/m", "property": "band gap", "method": {"name": "HSE06, without phonons or spin–orbit coupling", "program": "dft", "known_error": "In our tests HSE06 closed several narrow gaps, of up to 0.3 eV, and an optical one of 0.75 eV. A zero can also be false where the real crystal has a lower symmetry."}, "notes": ["The run keeps the crystal's symmetry, so it could miss a gap that needs orbitals or charges to order.", "The remaining notes are on the crystal's structure and ground state.", "r²SCAN puts the magnetic metals Cr, Fe and Co too low in energy beside many of their compounds, so one that has been made can seem unstable, most of all where that element is among its competing phases.", "r²SCAN can give a metal moments that are too large, or that the real one lacks, and can choose the wrong order."], "caution": "The crystal's structure or ground state is in some doubt; see the notes after the results.", "values": {"band_gap_eV": 0.0}, "structure": {"cell": {"a": 10.89, "b": 7.73, "c": 7.731, "beta": 134.72}, "sites": [["Fe", "4e", 0.25, 0.25, 0], ["Co", "4f", 0.25, 0.25, 0.5], ["P", "4i", 0.1465, 0, 0.7924], ["P", "4i", 0.1526, 0, 0.5079], ["P", "8j", -0.0009, 0.3547, 0.649], ["P", "8j", 0.1451, 0.1497, 0.1462]], "relaxed_in": "r²SCAN", "starting_structure": "a calculated one from the Alexandria database"}, "ground_state": {"method": "r²SCAN", "program": "dft", "energy_above_hull_meV_per_atom": 47, "band_gap_eV": 0.0, "magnetic_order": "antiferromagnetic", "kind_of_order_is_decided_in_this_method": false}, "notes_on_the_results": {"notes": ["The bands touch, cross or nearly do, so any gap is under 0.05 eV.", "The band edges aren't followed once the gap has closed, so how far the bands overlap or have crossed is unknown.", "The remaining notes are on the crystal's structure and ground state.", "The magnetic order is undecided, since the lowest states are too close to rank with confidence.", "The ground state's bands, in r²SCAN, touch or overlap only slightly, and that functional can close a real gap."]}, "run_times": {"this_property": ["HSE06 single point with band energies, 2 runs (32 atoms, 36 k-points, spin-polarised): 89 s (bands at 14 k-points) and 2.4 min (bands at 13 k-points) on 32 vCPUs (AMD EPYC).", "HSE06 single point (32 atoms, 36 k-points, spin-polarised): 65 s on 32 vCPUs (AMD EPYC).", "Together these used 2.6 vCPU-hours."]}}